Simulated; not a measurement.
{"formula": "CsMg4Sb3", "space_group": "P4/mmm", "property": "spin–orbit splittings at the band edges", "method": {"name": "r²SCAN with spin–orbit coupling", "program": "dft", "known_error": "In our tests on 11 semiconductors with no atom heavier than tellurium, r²SCAN's split-off energies were typically 5% under the measured ones (in Carrier and Wei, arXiv:cond-mat/0403409), while its gaps are usually too narrow, and its spin splittings have had only one test against measurement (Sakano et al., arXiv:1205.3005)."}, "notes": ["The bands, and so the gap, were made self-consistent with spin–orbit coupling, with no atom moved.", "The crystal has an inversion, which with time reversal keeps every level twofold, so no band's spins are split.", "The remaining notes are on the crystal's structure and ground state.", "The gap in r²SCAN+rVV10 is typically 20 to 30% too narrow, by our tests.", "With spin–orbit coupling a gap in r²SCAN+rVV10 is usually too narrow, so it needn't be nearer the real one than the gap without."], "structure": {"cell": {"a": 4.715, "c": 11.394}, "sites": [["Cs", "1a", 0, 0, 0], ["Mg", "4i", 0, 0.5, 0.3404], ["Sb", "1b", 0, 0, 0.5], ["Sb", "2h", 0.5, 0.5, 0.206]], "relaxed_in": "r²SCAN+rVV10", "starting_structure": "a calculated one, made by putting other elements into a structure from the Materials Project or the Crystallography Open Database and relaxing it with the learned potential PET-OMat"}, "values": {"r²SCAN_gap_without_the_coupling_eV": 1.25, "r²SCAN_gap_with_the_coupling_eV": 1.09, "valence_top_at": "Γ", "conduction_bottom_at": "M", "valence_spin_splitting_meV": 0, "valence_spin_splitting_coefficient_α_eV_Å": 0, "conduction_spin_splitting_meV": 0, "conduction_spin_splitting_coefficient_α_eV_Å": 0}, "ground_state": {"method": "r²SCAN+rVV10", "program": "dft", "energy_above_hull_meV_per_atom": 0, "magnetic_order": "none"}, "notes_on_the_results": {"notes": ["Without the coupling, neither edge is a threefold level that lies clear of the other bands, so no split-off energy is given."]}, "run_times": {"this_property": ["r²SCAN single point, 2 runs (8 atoms): 12 s (32 k-points) and 21 s (144 k-points) on 4 vCPUs (Intel Xeon).", "r²SCAN single point with band energies, 4 runs (8 atoms, 32 k-points): from 8 s (bands at 13 k-points) to 16 s (bands at 46 k-points) on 4 vCPUs (Intel Xeon), summing to 44 s.", "r²SCAN+SOC single point with band energies (8 atoms, 32 k-points, with a search for the band edges over many further k-points): 14 s on 16 vCPUs (Intel Xeon).", "Together these used 8.9 vCPU-minutes."]}}